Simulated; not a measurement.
{"material": "amorphous B₀.₆Ta₀.₄O₁.₉ on GaN", "family": "amorphous insulators on GaN and silicon carbide", "design": {"channel": "GaN", "host": "B", "guest": "Ta", "share": 0.4, "nitrogen": 0}, "what": "one cell of amorphous B₀.₆Ta₀.₄O₁.₉", "formula": "Ta16B24O76", "method": "Quenched from the melt with the learned potential PET-MAD, which also gave the vibrations, and relaxed with its cell in r²SCAN (our DFT code). The gap with vibrations is from one snapshot, so its difference from the gap at rest is noisy. A gap is at Γ. It passes over one filled level for every 20 anions, and up to as many empty ones that are spread over fewer than ten atoms. The optical permittivity is from r²SCAN in VASP.", "check_against_measurements": {"summary": "Barriers for holes were compared with 18 photoemission values from three groups, mostly of simple oxides on GaN. A change of insulator within one group's values was 0.63 eV off, against 1.03 eV for predicting no change, but among the metal oxides alone it was hardly better than predicting no change. Barriers for electrons failed the same check (1.6 eV off, no better than no change), and oxynitrides, the interface's own dipole and the other properties are unchecked.", "properties": {"barrier for holes": {"bar": "missed, with an error in a change of 0.63 eV, where 0.5 was allowed and predicting no change gives 1.03", "least_change_taken_as_resolved": "0.65 eV"}}, "failed": {"barrier for electrons": "an error in a change of 1.63 eV, against a bar of 0.50 and 1.60 for predicting no change"}}, "known_limit": "Against 12 measured cases on GaN and SiC, ten of this method's conduction edges were within about 0.8 eV, as often high as low. MgO's was about 3 eV too low, and that of an oxide of Al and Ti 1.5 eV too high. So a change in the barrier for electrons between insulators was no better than predicting none.", "caveats": ["By our own rule, a cell is partly crystallised if its cations' strongest Bragg peak is over half a perfect crystal's. Glassy ones have 0.15 to 0.4 of it, and some lie between.", "The hybrid's gaps of these glasses can miss those of real films by about 2 eV either way. Silica's is 9.9 eV against a measured 8.9 (Afanas'ev and Stesmans, 2000), and MgO's barriers on GaN are 2.3 eV for holes and 0.1 for electrons, against a measured 1.2 and 2.8 (Supardan and colleagues, 2019)."], "quench_ps": 14.4, "partly_crystallised": false, "density_g_cm3": 4.456, "optical_permittivity_zz": 3.041, "gap_ev": {"r2scan": 4.249, "hse06": 5.377, "dielectric_dependent_pbe0": 6.92, "dielectric_dependent_pbe0_with_vibrations": 6.653}, "cations": {"B": {"anions_around": 3.042, "median_bond_angstrom": 1.368}, "Ta": {"anions_around": 5.562, "median_bond_angstrom": 1.934}}, "largest_force_left_ev_angstrom": 0.048, "structure_from_learned_potential": {"lattice_angstrom": [[11.764, 0.0, 0.0], [0.0, 11.764, 0.0], [0.0, 0.0, 11.764]], "sites_fractional": [["O", 0.7631, 0.6046, 0.8199], ["O", 0.5534, 0.4457, 0.645], ["O", 0.1894, 0.4222, 0.6717], ["O", 0.8541, 0.6269, 0.436], ["B", 0.0001, 0.1396, 0.8896], ["B", 0.667, 0.7715, 0.4915], ["B", 0.0793, 0.3543, 0.4366], ["B", 0.6306, 0.0369, 0.4658], ["O", 0.9933, 0.8706, 0.0031], ["O", 0.7538, 0.8331, 0.544], ["O", 0.0278, 0.0332, 0.2217], ["Ta", 0.5316, 0.0091, 0.9206], ["O", 0.8892, 0.484, 0.0692], ["O", 0.3732, 0.3791, 0.1609], ["B", 0.2655, 0.4865, 0.7353], ["Ta", 0.7173, 0.8378, 0.2355], ["B", 0.0309, 0.7913, 0.0782], ["O", 0.8573, 0.8613, 0.8251], ["O", 0.1671, 0.9247, 0.3216], ["B", 0.9657, 0.1051, 0.1578], ["O", 0.4546, 0.2235, 0.236], ["B", 0.0303, 0.3007, 0.2359], ["O", 0.2397, 0.8199, 0.5321], ["B", 0.8226, 0.5488, 0.7378], ["O", 0.0889, 0.6228, 0.5759], ["O", 0.7473, 0.3604, 0.9578], ["B", 0.1277, 0.5492, 0.4939], ["O", 0.0821, 0.3903, 0.1823], ["O", 0.509, 0.9962, 0.7618], ["O", 0.5999, 0.7389, 0.139], ["O", 0.6927, 0.0113, 0.9282], ["O", 0.8939, 0.0705, 0.071], ["O", 0.0125, 0.7917, 0.6472], ["B", 0.791, 0.9417, 0.5313], ["O", 0.7852, 0.6744, 0.2281], ["O", 0.8549, 0.8595, 0.31], ["O", 0.0304, 0.763, 0.4451], ["O", 0.0553, 0.4675, 0.4527], ["O", 0.878, 0.9808, 0.5999], ["B", 0.4126, 0.3288, 0.263], ["Ta", 0.6532, 0.577, 0.207], ["Ta", 0.4954, 0.6115, 0.6412], ["O", 0.8809, 0.4537, 0.7736], ["Ta", 0.0391, 0.5245, 0.0958], ["O", 0.1509, 0.3012, 0.5104], ["O", 0.9356, 0.053, 0.845], ["O", 0.0532, 0.6817, 0.0465], ["O", 0.567, 0.6407, 0.7828], ["Ta", 0.4906, 0.3606, 0.5294], ["O", 0.043, 0.8214, 0.1945], ["Ta", 0.8467, 0.9496, 0.9714], ["B", 0.2269, 0.9752, 0.716], ["Ta", 0.4434, 0.2462, 0.0278], ["O", 0.5075, 0.5775, 0.2661], ["O", 0.2949, 0.0674, 0.6979], ["O", 0.9744, 0.2217, 0.1703], ["O", 0.8345, 0.5899, 0.631], ["O", 0.3539, 0.5444, 0.6931], ["Ta", 0.3685, 0.5845, 0.3622], ["B", 0.2246, 0.3535, 0.5846], ["O", 0.1843, 0.9508, 0.1225], ["Ta", 0.9053, 0.3946, 0.92], ["O", 0.6129, 0.6901, 0.5531], ["B", 0.5939, 0.7682, 0.0226], ["O", 0.4026, 0.745, 0.6233], ["O", 0.5, 0.2061, 0.599], ["O", 0.5052, 0.0841, 0.0797], ["O", 0.295, 0.1777, 0.074], ["Ta", 0.5109, 0.0653, 0.2451], ["O", 0.031, 0.2915, 0.3517], ["O", 0.2351, 0.5595, 0.4534], ["O", 0.3683, 0.3632, 0.9403], ["Ta", 0.9345, 0.7132, 0.3259], ["B", 0.7071, 0.4181, 0.4142], ["O", 0.7115, 0.4675, 0.3077], ["O", 0.3485, 0.9892, 0.9344], ["B", 0.2875, 0.4459, 0.9416], ["O", 0.7447, 0.0193, 0.457], ["O", 0.6564, 0.7019, 0.952], ["O", 0.2788, 0.869, 0.7218], ["O", 0.6242, 0.3414, 0.4365], ["B", 0.0469, 0.7281, 0.5561], ["B", 0.0997, 0.9359, 0.2155], ["Ta", 0.9608, 0.9227, 0.7219], ["B", 0.6613, 0.6514, 0.8483], ["B", 0.8251, 0.5541, 0.5216], ["B", 0.6636, 0.3883, 0.0294], ["O", 0.7789, 0.4496, 0.4995], ["O", 0.245, 0.4948, 0.8492], ["O", 0.6509, 0.4985, 0.071], ["O", 0.4065, 0.3816, 0.3623], ["B", 0.3057, 0.8068, 0.6281], ["O", 0.5747, 0.1041, 0.3888], ["O", 0.955, 0.2463, 0.8936], ["Ta", 0.2982, 0.891, 0.3966], ["O", 0.007, 0.5992, 0.2455], ["O", 0.6425, 0.7904, 0.3779], ["O", 0.1122, 0.9848, 0.7292], ["O", 0.7808, 0.859, 0.0825], ["O", 0.3609, 0.7436, 0.3568], ["B", 0.3002, 0.4702, 0.148], ["O", 0.1071, 0.1174, 0.9293], ["O", 0.4601, 0.5357, 0.4879], ["O", 0.4887, 0.1751, 0.8961], ["O", 0.5726, 0.9862, 0.5516], ["Ta", 0.2293, 0.0503, 0.0105], ["O", 0.2472, 0.4894, 0.046], ["O", 0.4007, 0.9615, 0.2764], ["Ta", 0.4451, 0.0615, 0.6258], ["O", 0.532, 0.8583, 0.9874], ["O", 0.3363, 0.3366, 0.5712], ["O", 0.3597, 0.0052, 0.4942], ["O", 0.2792, 0.5433, 0.2317], ["O", 0.5845, 0.3131, 0.0663], ["O", 0.051, 0.4555, 0.9449], ["O", 0.6434, 0.9789, 0.22]]}, "structure_after_r2scan": {"lattice_angstrom": [[11.84, -0.039, -0.015], [-0.039, 11.703, 0.093], [-0.015, 0.093, 11.756]], "sites_fractional": [["O", 0.7637, 0.6095, 0.8211], ["O", 0.5528, 0.4439, 0.6468], ["O", 0.1909, 0.4201, 0.6759], ["O", 0.8553, 0.6282, 0.4369], ["B", 0.0037, 0.1385, 0.8861], ["B", 0.6685, 0.7725, 0.4931], ["B", 0.0839, 0.3493, 0.4402], ["B", 0.6258, 0.0364, 0.4683], ["O", 0.9894, 0.8688, 0.0008], ["O", 0.7545, 0.835, 0.5448], ["O", 0.0332, 0.0332, 0.2159], ["Ta", 0.5325, 0.0135, 0.9214], ["O", 0.8924, 0.4754, 0.0736], ["O", 0.3668, 0.3799, 0.1614], ["B", 0.2653, 0.4882, 0.7372], ["Ta", 0.7175, 0.841, 0.2367], ["B", 0.0284, 0.7895, 0.0764], ["O", 0.8555, 0.8618, 0.823], ["O", 0.1672, 0.9211, 0.3179], ["B", 0.9684, 0.1057, 0.1545], ["O", 0.4554, 0.2275, 0.235], ["B", 0.0332, 0.2981, 0.2396], ["O", 0.2402, 0.8144, 0.5289], ["B", 0.8228, 0.5524, 0.7408], ["O", 0.0897, 0.6199, 0.5751], ["O", 0.747, 0.3595, 0.9587], ["B", 0.1307, 0.5472, 0.4945], ["O", 0.0866, 0.3886, 0.1861], ["O", 0.508, 0.9975, 0.7635], ["O", 0.6019, 0.7403, 0.1391], ["O", 0.6925, 0.0158, 0.9253], ["O", 0.8978, 0.0722, 0.0668], ["O", 0.0098, 0.7894, 0.6425], ["B", 0.7909, 0.945, 0.5329], ["O", 0.7846, 0.6769, 0.2295], ["O", 0.8546, 0.8621, 0.3102], ["O", 0.0331, 0.7598, 0.4417], ["O", 0.0615, 0.4633, 0.4525], ["O", 0.881, 0.9823, 0.598], ["B", 0.4105, 0.3307, 0.2627], ["Ta", 0.6526, 0.5782, 0.2067], ["Ta", 0.4974, 0.6099, 0.642], ["O", 0.8793, 0.4567, 0.7785], ["Ta", 0.0406, 0.5225, 0.0975], ["O", 0.153, 0.2965, 0.5173], ["O", 0.9387, 0.0525, 0.8407], ["O", 0.0535, 0.6808, 0.0452], ["O", 0.5673, 0.637, 0.785], ["Ta", 0.4902, 0.3598, 0.5308], ["O", 0.0389, 0.8196, 0.1933], ["Ta", 0.8462, 0.9523, 0.9678], ["B", 0.2284, 0.9706, 0.7141], ["Ta", 0.4383, 0.249, 0.0253], ["O", 0.5065, 0.5752, 0.2635], ["O", 0.2935, 0.0657, 0.6959], ["O", 0.9746, 0.2222, 0.1727], ["O", 0.8352, 0.5922, 0.6328], ["O", 0.3557, 0.5427, 0.6946], ["Ta", 0.3693, 0.5842, 0.3622], ["B", 0.2262, 0.3509, 0.5902], ["O", 0.1837, 0.9427, 0.1179], ["Ta", 0.9057, 0.3915, 0.9229], ["O", 0.6155, 0.6898, 0.5564], ["B", 0.5956, 0.7715, 0.0228], ["O", 0.4049, 0.7429, 0.6195], ["O", 0.5001, 0.2028, 0.5972], ["O", 0.509, 0.0886, 0.0784], ["O", 0.2959, 0.1717, 0.0752], ["Ta", 0.5107, 0.0686, 0.2447], ["O", 0.0367, 0.2855, 0.3553], ["O", 0.2381, 0.5603, 0.4553], ["O", 0.3582, 0.3658, 0.9409], ["Ta", 0.9351, 0.7141, 0.3234], ["B", 0.7056, 0.4202, 0.4179], ["O", 0.7104, 0.4702, 0.3109], ["O", 0.3491, 0.9874, 0.9349], ["B", 0.2805, 0.4508, 0.9424], ["O", 0.7402, 0.0246, 0.463], ["O", 0.6562, 0.7074, 0.9502], ["O", 0.2833, 0.8656, 0.7171], ["O", 0.6233, 0.3415, 0.4392], ["B", 0.0473, 0.7253, 0.5538], ["B", 0.101, 0.9332, 0.2115], ["Ta", 0.9618, 0.9194, 0.7202], ["B", 0.6615, 0.6536, 0.8489], ["B", 0.8247, 0.5565, 0.5238], ["B", 0.6636, 0.3915, 0.0275], ["O", 0.7755, 0.4521, 0.5042], ["O", 0.241, 0.5036, 0.8499], ["O", 0.6582, 0.5013, 0.0711], ["O", 0.4044, 0.382, 0.3625], ["B", 0.3078, 0.8032, 0.6239], ["O", 0.5702, 0.104, 0.3905], ["O", 0.9575, 0.2445, 0.8933], ["Ta", 0.298, 0.8902, 0.3937], ["O", 0.0029, 0.5974, 0.2442], ["O", 0.6437, 0.79, 0.3792], ["O", 0.1149, 0.9755, 0.7312], ["O", 0.7784, 0.8654, 0.0822], ["O", 0.3642, 0.7441, 0.355], ["B", 0.2953, 0.4715, 0.1493], ["O", 0.1107, 0.1166, 0.9237], ["O", 0.4625, 0.5356, 0.4875], ["O", 0.4822, 0.1794, 0.8935], ["O", 0.5675, 0.9799, 0.5517], ["Ta", 0.2297, 0.0465, 0.0079], ["O", 0.2417, 0.4925, 0.0473], ["O", 0.3996, 0.9645, 0.2741], ["Ta", 0.4432, 0.0583, 0.6251], ["O", 0.5332, 0.862, 0.9888], ["O", 0.3377, 0.3375, 0.5761], ["O", 0.3566, 0.0036, 0.4925], ["O", 0.2772, 0.5453, 0.2321], ["O", 0.5768, 0.3219, 0.0594], ["O", 0.0495, 0.457, 0.9455], ["O", 0.6426, 0.9816, 0.2238]]}, "run_times": ["r²SCAN and HSE06 on the channel's crystal in our DFT code (4 atoms): 11 s on 16 vCPUs (Intel Xeon).", "melt, quench and vibrations of the glass with PET-MAD, 6 runs (116 atoms): 1,143 to 2,749 s each on 4 vCPUs (AMD EPYC, Intel Xeon).", "r²SCAN relaxation of the glass in our DFT code, 6 runs (116 atoms): 215 to 746 s each on 16 vCPUs (AMD EPYC, Intel Xeon).", "levels of the glass in our DFT code, once with HSE06 and twice with dielectric-dependent PBE0, 6 runs (116 atoms): 225 to 488 s each on 16 vCPUs (AMD EPYC, Intel Xeon).", "melt and quench of the insulator on the channel with PET-MAD, 10 runs (293 atoms): 819 to 2,374 s each on 16 vCPUs (AMD EPYC, Intel Xeon).", "r²SCAN relaxation of the stack in our DFT code, 10 runs (383 atoms): 414 to 1,333 s each on 16 vCPUs (AMD EPYC, Intel Xeon)."]}